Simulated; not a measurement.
{"formula": "C4H8N2O4", "space_group": "Pbca", "property": "orbital make-up of the electronic states", "method": {"name": "r²SCAN+rVV10, with Löwdin's projections of the states", "program": "our DFT code", "known_error": "In our tests on 61 crystals, our DFT code and VASP agreed within 0.05 eV on a centre and 1 point on a share nine times in ten, but another choice of orbitals often changes a share by 10 to 60% of itself, and typically moves a centre by 0.1 eV, or by 0.3 for an early metal's d and 0.7 for a metal's p."}, "notes": ["Our DFT code projects the states on free atoms' orbitals, made orthogonal by Löwdin's method, and our own script averages over energy, so counts and shares are approximate.", "A shell's centre is the mean energy of the middle 80% of its filled states, over all its element's atoms, and its marks are the means around their 10% and 90% points. Its count includes its share of the bonds, so a formally empty shell has one too.", "Energies are from the valence-band top, and states are counted down to −12 eV. A shell may have gaps between its marks, so its centre is a mean and needn't be a level. Weight in a distant band can pull a mark far out, and the centre too.", "The shares of the highest filled and the lowest empty state are means over any states that are degenerate with them. Those within 0.3 eV can differ, since a flatter band nearby can outweigh that state.", "The rest of the states lies in shells that aren't named, such as most elements' outer s, or in no orbital, as between the atoms.", "The remaining notes are on the crystal's structure and ground state.", "In a crystal of molecules, the gap in r²SCAN+rVV10 was typically 35 to 45% narrower than by G₀W₀ in our tests."], "caution": "Some of these results are doubtful; see the notes after them.", "structure": {"cell": {"a": 6.352, "b": 7.157, "c": 12.658}, "sites": [["C", "8c", 0.0457, 0.0187, 0.0548], ["C", "8c", 0.1247, 0.6684, 0.2941], ["H", "8c", 0.0275, 0.6063, 0.6041], ["H", "8c", 0.1288, 0.7271, 0.9432], ["H", "8c", 0.1708, 0.5569, 0.1126], ["H", "8c", 0.2198, 0.7111, 0.7701], ["O", "8c", 0.0688, 0.5465, 0.23], ["O", "8c", 0.2411, 0.5638, 0.0423], ["N", "8c", 0.0741, 0.6672, 0.396]], "relaxed_in": "r²SCAN+rVV10", "starting_structure": "a measured one from the Crystallography Open Database"}, "values": {"filled_shells": {"C 2p": {"electrons_per_atom": 2.2, "centre_eV": -5.86, "lower_mark_eV": -9.2, "upper_mark_eV": -2.7}, "H 1s": {"electrons_per_atom": 0.6, "centre_eV": -6.14, "lower_mark_eV": -9.7, "upper_mark_eV": -1.2}, "O 2p": {"electrons_per_atom": 4.7, "centre_eV": -3.1, "lower_mark_eV": -7.5, "upper_mark_eV": -0.4}, "N 2p": {"electrons_per_atom": 3.8, "centre_eV": -5.05, "lower_mark_eV": -10.2, "upper_mark_eV": -0.5}}, "shares_within_0.3_eV_of_the_valence_band_top_percent": {"O 2p": 68, "N 2p": 21, "H 1s": 5, "C 2p": 3, "the rest": 2}, "shares_within_0.3_eV_of_the_conduction_band_bottom_percent": {"C 2p": 58, "O 2p": 20, "N 2p": 13, "H 1s": 2, "the rest": 7}, "shares_of_the_highest_filled_state_percent": {"O 2p": 70, "N 2p": 15, "H 1s": 6, "C 2p": 5, "the rest": 4}, "shares_of_the_lowest_empty_state_percent": {"C 2p": 51, "O 2p": 19, "N 2p": 12, "H 1s": 6, "the rest": 12}}, "ground_state": {"method": "r²SCAN+rVV10", "program": "our DFT code", "energy_above_hull_meV_per_atom": 172, "magnetic_order": "none"}, "notes_on_the_results": {"notes": ["What a shell has below the lowest energy that is counted, as in the 2s bands of N, O and F, is left out, so its count can be short. That limit may run through a band here, so the marks and centres of N 2p may depend on it."]}, "run_times": {"this_property": ["Our DFT code, r²SCAN+rVV10 single point with density of states (72 atoms, 48 k-points, 360-point k-mesh for the density of states): 99 s on 16 vCPUs (Intel Xeon)."]}}